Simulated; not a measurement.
{"formula": "Mg2V2O7", "space_group": "P2_1/c", "property": "lattice thermal conductivity", "of": {"temperature_K": 300}, "method": {"name": "the phonons' Boltzmann equation with three-phonon, four-phonon and isotope scattering, and wave-like tunnelling between branches, on forces from r²SCAN", "program": "The DFT code, phono3py 4.13 and FourPhonon 1.3, with our own scripts for the force constants", "known_error": "In our test of r²SCAN near 300 K on 44 crystals that are bonded in three dimensions, it lay typically 13% above single crystals' measured values and 50% above polycrystals', and one in ten was off by a factor of 2."}, "notes": ["The conductivity is a mean over directions, for the perfect lattice as it is at 0 K, whether or not that survives to this temperature.", "The force constants were fitted to the forces in 70 randomly displaced supercells, with Born charges found by perturbation theory with r²SCAN.", "The strongest bonds set the cubic forces' share, which says little of a loosely held atom.", "The carriers' medians are weighted by the heat that each mode carries, and that of the free path needn't be the product of the other two. These medians follow whichever modes still carry the heat, so more scattering can raise them.", "Branches are counted from the lowest at each wavevector.", "The phonons' mesh has 125 wavevectors, and a listed mode's share of the heat is that of all its equivalent wavevectors together. The modes nearest Γ also stand for the longer waves that the mesh misses, so their shares, and those of the lowest frequencies, depend on the mesh.", "Tunnelling between branches is in the conductivity, and is left out of the shares of the heat and of the medians.", "An element's sites are numbered in the order in which the structure lists them.", "Wavevectors q are in the reciprocal axes of the conventional cell.", "The remaining notes are on the crystal's structure and ground state.", "In our tests on thirteen oxides of pentavalent V, the gap in r²SCAN was from 13% narrower than the measured one to 30% wider, and more often wider."], "structure": {"cell": {"a": 6.602, "b": 8.388, "c": 9.457, "beta": 100.71}, "sites": [["Mg", "4e", 0.1469, 0.1215, 0.4637], ["Mg", "4e", 0.3077, 0.1105, 0.1811], ["V", "4e", 0.1931, 0.02, 0.8143], ["V", "4e", 0.3595, 0.7419, 0.0308], ["O", "4e", 0.0288, 0.0781, 0.2472], ["O", "4e", 0.149, 0.6216, 0.9956], ["O", "4e", 0.1718, 0.1309, 0.9598], ["O", "4e", 0.2519, 0.1406, 0.6845], ["O", "4e", 0.3226, 0.6278, 0.652], ["O", "4e", 0.3917, 0.6297, 0.3767], ["O", "4e", 0.4295, 0.1307, 0.399]], "relaxed_in": "r²SCAN", "starting_structure": "a measured one from the Crystallography Open Database"}, "values": {"conductivity_W_per_m_K": 6.9, "conductivity_by_axis_W_per_m_K": {"a": 6.6, "b": 7.4, "c": 6.6}, "principal_conductivities_W_per_m_K": [6.1, 7.3, 7.4], "isotopically_pure_conductivity_W_per_m_K": 6.9, "conductivity_in_100_nm_grains_W_per_m_K": 4.4, "conductivity_by_axis_within_one_100_nm_grain_W_per_m_K": {"a": 4.4, "b": 4.7, "c": 4.0}, "frequency_below_which_heat_is_carried_in_100_nm_grains_cm-1": {"50%": 87, "90%": 203}, "percent_of_heat_by_the_lowest_three_branches_in_100_nm_grains": 63, "lattice_thermal_diffusivity_mm2_per_s": 2.7, "isochoric_heat_capacity_MJ_per_m3_K": 2.53, "heat_carriers": {"median_free_path_nm": 52, "median_speed_km_per_s": 3.8, "median_lifetime_ps": 10, "percent_of_heat_capacity_that_carries_half_the_heat": 0.56}, "frequency_below_which_heat_is_carried_cm-1": {"50%": 74, "90%": 152}, "percent_of_heat_by_frequency_cm-1": {"0 to 50": 28, "50 to 75": 24, "75 to 100": 25, "100 to 125": 9, "125 to 150": 3, "150 to 175": 2, "175 to 200": 2, "200 to 225": 1, "225 to 250": 1, "over 250": 4}, "percent_of_heat_by_branch": {"1": 27, "2": 31, "3": 18, "4": 5, "5": 4, "6": 1, "7 to 132": 15}, "modes_that_carry_the_most_heat": [{"branch": 2, "at": "q = (0, 1/5, 0)", "equivalent_wavevectors": 2, "frequency_cm-1": 35, "speed_km_per_s": 4.3, "lifetime_ps": 66, "percent_of_heat": 4.2}, {"branch": 1, "at": "q = (0, 0, 1/5)", "equivalent_wavevectors": 2, "frequency_cm-1": 27, "speed_km_per_s": 3.8, "lifetime_ps": 98, "percent_of_heat": 4.2}, {"branch": 2, "at": "q = (1/5, 0, 0)", "equivalent_wavevectors": 2, "frequency_cm-1": 42, "speed_km_per_s": 4.0, "lifetime_ps": 51, "percent_of_heat": 3.7}, {"branch": 1, "at": "q = (0, 1/5, 0)", "equivalent_wavevectors": 2, "frequency_cm-1": 32, "speed_km_per_s": 4.0, "lifetime_ps": 64, "percent_of_heat": 3.6}, {"branch": 2, "at": "q = (0, 0, 1/5)", "equivalent_wavevectors": 2, "frequency_cm-1": 31, "speed_km_per_s": 4.2, "lifetime_ps": 66, "percent_of_heat": 3.5}, {"branch": 3, "at": "q = (0, 1/5, 1/5)", "equivalent_wavevectors": 4, "frequency_cm-1": 78, "speed_km_per_s": 6.7, "lifetime_ps": 10, "percent_of_heat": 2.7}, {"branch": 3, "at": "q = (1/5, 1/5, 0)", "equivalent_wavevectors": 4, "frequency_cm-1": 91, "speed_km_per_s": 6.2, "lifetime_ps": 9.5, "percent_of_heat": 2.5}, {"branch": 3, "at": "q = (0, 1/5, 0)", "equivalent_wavevectors": 2, "frequency_cm-1": 58, "speed_km_per_s": 7.0, "lifetime_ps": 15, "percent_of_heat": 2.5}], "heat_capacity_weighted_anharmonic_linewidth_percent_of_frequency": 1.4, "cubic_forces_at_classical_thermal_displacements_percent_of_harmonic": 15, "four_phonon_percent_of_heat_carrying_phonons_scattering": 4, "tunnelling_percent_of_conductivity": 9}, "ground_state": {"method": "r²SCAN", "program": "dft", "energy_above_hull_meV_per_atom": 0, "magnetic_order": "none"}, "notes_on_the_results": {"notes": ["The direction of the lowest principal value lies 38° from c.", "The conductivity would be 4% higher without four-phonon scattering, and unchanged in the relaxation-time approximation.", "Our own correction for the longest sound waves, which phono3py's mesh samples poorly, gives 18% of the conductivity.", "The grains' walls are taken to scatter every phonon. The conductivity in grains includes 0.62 W/(m K) of tunnelling, which was calculated again with the walls' scattering added to the modes' widths. The values by axis within one grain include tunnelling.", "Tunnelling isn't calculated again for the mean values without four-phonon scattering and with one isotope of each element, but is held at 0.62 W/(m K).", "By the fitted force constants, the lowest optical mode at Γ is 118 cm⁻¹, with 44% of its kinetic energy on V (25% on V1 and 19% on V2), 42% on O and 14% on Mg (10% on Mg2); and the lowest mode of the waves that double the cell, at q = (0, 0, 1/2), is 67 cm⁻¹, moving the atoms mostly along a, with 42% of its kinetic energy on O, 40% on V (21% on V1 and 19% on V2) and 18% on Mg. A mode can be low because its atoms are heavy, so these shares needn't show which atom is held most loosely.", "A separate calculation of its harmonic spectrum, by frozen waves, found no imaginary mode at its own wavevectors."]}, "run_times": {"this_property": ["Drawing of randomly displaced supercells: 6 s on 4 vCPUs (AMD EPYC).", "r²SCAN single point, 74 runs: from 14 s (220 atoms, 1 k-point) to 92 s (220 atoms, 4 k-points) on 16 vCPUs, summing to 44 min.", "r²SCAN DFPT permittivity and Born charges with their ground state (44 atoms, 24 k-points, further k-points of its own for the field's response): 33 s on 16 vCPUs (AMD EPYC).", "phono3py and FourPhonon, phonon Boltzmann transport with three-phonon scattering and randomly sampled four-phonon processes, after a fit of force constants to given forces (44 atoms, 125 three-phonon q-points): 26 min on 16 vCPUs (AMD EPYC).", "Together these used 19 vCPU-hours."]}}